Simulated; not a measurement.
{"formula": "Sr2BiRuO6", "space_group": "P2_1/c", "property": "band gap", "method": {"name": "HSE06, without phonons or spin–orbit coupling", "program": "dft", "known_error": "In our one test on a magnet of a 4d or 5d metal HSE06's gap was about 2 eV wider than the measured one, and in 44 magnetic insulators of 3d metals it missed by 0.7 eV on average."}, "notes": ["Spin–orbit coupling, which is left out, may change this gap.", "Coordinates of k are in the reciprocal axes of the conventional cell.", "The remaining notes are on the crystal's structure and ground state.", "The magnetic orders were compared without spin–orbit coupling, which is strong on Ru, and can change which is lowest.", "r²SCAN can choose the wrong magnetic order, or give one to a crystal that really has none."], "values": {"band_gap_eV": 1.34, "gap_type": "indirect, but nearly direct", "valence_top_at": "zone-boundary point k = (0, 0.5, 0.5)", "conduction_bottom_at": "zone-boundary point k = (0.5, 0, 0)", "least_direct_gap_eV": 1.37, "least_direct_gap_at": "zone-boundary point k = (0, 0.5, 0.5)", "band_gap_with_spin_orbit_eV": null}, "structure": {"cell": {"a": 5.797, "b": 5.945, "c": 10.06, "beta": 124.72}, "sites": [["Sr", "4e", 0.2617, 0.0471, 0.7498], ["Bi", "2a", 0, 0, 0], ["Ru", "2d", 0.5, 0, 0.5], ["O", "4e", 0.1831, 0.0313, 0.272], ["O", "4e", 0.2699, 0.6868, 0.0436], ["O", "4e", 0.369, 0.2277, 0.051]], "relaxed_in": "r²SCAN", "starting_structure": "a calculated one from the Alexandria database"}, "ground_state": {"method": "r²SCAN", "program": "dft", "energy_above_hull_meV_per_atom": 23, "band_gap_eV": 0.74, "band_gap_with_spin_orbit_eV": 0.53, "magnetic_order": "antiferromagnetic"}, "notes_on_the_results": {"notes": ["HSE06 with spin–orbit coupling isn't set up here for magnets. The change that the coupling makes in r²SCAN would leave a gap of 1.13 eV, but what it does to this partly filled shell there needn't hold in HSE06."]}, "run_times": {"this_property": ["HSE06 single point with band energies (20 atoms, 24 k-points, bands at 6 k-points, spin-polarised): 85 s on 16 vCPUs (AMD EPYC)."]}}